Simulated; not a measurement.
{"formula": "Y4RuCu", "space_group": "C2/c", "property": "Mössbauer parameters", "of": {"nucleus": "99Ru"}, "method": {"name": "r²SCAN", "program": "dft", "known_error": "In our tests its isomer shifts missed 11 measured ones by 0.06 mm/s on average, of a range of 1.9."}, "notes": ["The parameters are for atoms at rest. Velocities are for the γ ray of 89.4 keV. The coupling is eQVzz, for the excited level's tabulated quadrupole moment Q of +231 mb (Stone, IAEA, INDC(NDS)-0833, 2021).", "The isomer shift is against Ru metal, from the density at the nucleus by a straight line that is fitted to the measured shifts of 11 sites. Four of those are complex ions, which we calculated in salts of our own choice. We haven't compared this nucleus's calculated couplings with measured ones."], "values": {"sites": {"Ru": {"isomer_shift_mm_per_s": 0.2, "quadrupole_coupling_mm_per_s": 1.02, "Vzz_1e21_V_per_m2": 13.2, "asymmetry": 0.66, "Vzz_axis": "along b"}}}, "structure": {"cell": {"a": 8.243, "b": 12.165, "c": 6.274, "beta": 103.79}, "sites": [["Y", "8f", 0.1004, 0.1732, 0.0302], ["Y", "8f", 0.1963, 0.4216, 0.4326], ["Ru", "4e", 0, 0.0028, 0.25], ["Cu", "4e", 0, 0.6298, 0.25]], "relaxed_in": "r²SCAN", "starting_structure": "a calculated one from the Alexandria database"}, "ground_state": {"method": "r²SCAN", "program": "dft", "energy_above_hull_meV_per_atom": 51, "magnetic_order": "none"}, "notes_on_the_results": {"notes": ["By Löwdin's projections, Ru's d orbitals hold 7.58 electrons, and dxy + dx²−y² − (dxz + dyz)/2 − dz² is −0.05, with z along the axis of Vzz. These counts move charge from anions to cations, so they compare only between sites with like neighbours, and to about 0.03 electron. A positive imbalance makes Vzz more positive, but uneven p orbitals, which aren't counted, often outweigh it."]}, "run_times": {"this_property": ["r²SCAN single point with electric field gradients, 2 runs (12 atoms): 20 s (288 k-points) and 46 s (640 k-points) on 16 vCPUs.", "r²SCAN single point (12 atoms, 288 k-points): 31 s on 16 vCPUs (Intel Xeon).", "Together these used 26 vCPU-minutes."]}}